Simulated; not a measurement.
{"formula": "La2Rh4InSb3", "space_group": "P-4m2", "property": "plasma frequency and Fermi velocity", "method": {"name": "r²SCAN", "program": "The DFT code and BoltzTraP2 26.3.1", "known_error": "In our tests on 28 metals, its plasma frequencies missed the measured ones by 13% in the median and were mostly too high, most of all in the magnets Fe and FeSn, at 1.7 and 2.6 times the measured."}, "notes": ["BoltzTraP2 interpolated the bands from 616 irreducible k-points. The sums over the Fermi surface are at 300 K, without spin–orbit coupling. The plasma frequency is Drude's, unscreened. All electrons are taken to have one mean free path λ, which isn't calculated. Correlations that make electrons heavier are left out.", "These are the figures of the magnetic order that is given, and can change much with that order.", "The remaining notes are on the crystal's structure and ground state.", "The magnetic orders were compared without spin–orbit coupling, which is strong on Rh, and can change which is lowest."], "caution": "The crystal's structure or ground state is in some doubt; see the notes after the results.", "values": {"plasma_frequency_eV": 3.43, "rms_fermi_velocity_1e5_m_per_s": 4.13, "resistivity_times_mean_free_path_1e-16_ohm_m2": 18.6, "lowest_plasma_frequency_eV": 2.2, "highest_plasma_frequency_eV": 3.91, "resistivity_times_mean_free_path_along_best_axis_1e-16_ohm_m2": 14.5, "resistivity_times_mean_free_path_along_worst_axis_1e-16_ohm_m2": 43.0, "spin_polarisation_of_current_percent": 7}, "structure": {"cell": {"a": 4.49, "c": 10.761}, "sites": [["La", "2g", 0, 0.5, 0.2484], ["Rh", "1a", 0, 0, 0], ["Rh", "1b", 0.5, 0.5, 0], ["Rh", "2g", 0, 0.5, 0.632], ["In", "1c", 0.5, 0.5, 0.5], ["Sb", "1d", 0, 0, 0.5], ["Sb", "2g", 0, 0.5, 0.8704]], "relaxed_in": "r²SCAN", "starting_structure": "a calculated one from the Alexandria database"}, "ground_state": {"method": "r²SCAN", "program": "dft", "energy_above_hull_meV_per_atom": 0, "magnetic_order": "ferromagnetic", "kind_of_order_is_decided_in_this_method": false}, "notes_on_the_results": {"notes": ["The plasma frequency is 3.91 eV in the ab plane and 2.20 along c, with a root mean square of 3.43.", "The resistivity times λ is 14.5 × 10⁻¹⁶ Ω m² in the ab plane and 43.0 along c, with a harmonic mean of 18.6.", "The mean plasma frequency is 2.51 eV for the majority spin and 2.34 eV for the minority spin, which add in squares. In these sums the two spins have 0.36 and 0.22 states per eV and atom, with root-mean-square velocities of 3.83 and 4.58 × 10⁵ m/s. With one relaxation time, the current's spin polarisation is 7%, in favour of the majority spin.", "The remaining notes are on the crystal's structure and ground state.", "The magnetic order is undecided, since the lowest states are too close to rank with confidence. DFT often gives a metal weak moments that the real one lacks, so this one's may not be real."]}, "run_times": {"this_property": ["r²SCAN single point with band energies, 7 runs (10 atoms, 512 k-points, spin-polarised): from 26 s (bands at 50 k-points) to 93 s (bands at 616 k-points) on 16 vCPUs (AMD EPYC), summing to 7.5 min.", "BoltzTraP2, band interpolation and Boltzmann transport, 4 runs (10 atoms, 15 bands): from 4 s (50 irreducible k-points) to 11 s (616 irreducible k-points) on 4 vCPUs (AMD EPYC), summing to 28 s.", "Together these used 2.0 vCPU-hours."]}}